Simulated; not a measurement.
{"formula": "LiNbO2", "space_group": "P6_3/mmc", "property": "point defect", "of": {"defect": "C on O's site"}, "method": {"name": "r²SCAN supercell at one k-point, searched from several starting structures in PBEsol, relaxed in VASP, given its energies by single points in our DFT code, corrected for its size, and set against HSE06's band edges", "program": "VASP 6.6.1 for the supercells' structures, with our DFT code for their energies, our DFT code for the band edges and the permittivity, and pydefect 0.10.1 for the correction", "known_error": "Twenty-four acceptors' levels were 0.26 eV from measured ones on average, and mostly too deep; formation energies were 0.5 eV off for Schottky and Frenkel pairs, nearly all in halides, and a like calculation of neutral oxygen vacancies was 0.8 eV off. All those tests but the oxygen vacancies' had VASP's energies for the supercells, and not our DFT code's. The cells weren't relaxed again in our DFT code, which would usually change the energies only slightly."}, "notes": ["Charges from 0 to −2 were calculated, in a supercell of 96 atoms whose images lie 10.1 Å apart. There, at one mean-value k-point, away from Γ, VASP relaxed six defect structures with PBEsol, and then, with r²SCAN, the best at each charge that the defect held. A relaxation stops, often at its first step in the second functional, once it is predicted to gain under 4 meV more in the first or 8 meV in the second, and that gain is counted. One that runs out of steps may have up to 50 meV left. The size correction (after Kumagai and Oba) uses a static permittivity of 8.8 to 17.8 by axis.", "Only the nearest neighbours are listed, so longer bonds may be left out. In such a compound of Nb, HSE06's gap may be too wide as well as too narrow, and the levels' depths err with it. The edges' error also passes into the formation energies of charged states, and of those with a shallow or localised carrier.", "The remaining notes are on the crystal's structure and ground state.", "The gap in r²SCAN is typically 20 to 30% too narrow, by our tests."], "caution": "Some of these results are doubtful; see the notes after them.", "values": {"host_band_gap_eV": 2.4, "stable_charges": null, "transition_levels": [{"charges": "-1/-2", "above_valence_band_eV": null, "below_conduction_band_eV": null}], "formation_energy_with_fermi_level_at_valence_band_top_eV": {"-1": null, "-2": 4.14}, "formation_energy_with_fermi_level_in_mid_gap_eV": 1.73, "growth_for_these_energies": {"favours_the_defect": "most", "chemical_potentials_from_elements_at_0_K_eV": {"C": 0.0, "O": -3.85}, "in_equilibrium_with": ["elemental C", "solid Li₃NbO₄ from the Materials Project", "solid Nb₆C₅ from the Materials Project"]}}, "structure": {"cell": {"a": 2.903, "c": 10.436}, "sites": [["Li", "2a", 0, 0, 0], ["Nb", "2c", "1/3", "2/3", 0.25], ["O", "4f", "1/3", "2/3", 0.6232]], "relaxed_in": "r²SCAN", "starting_structure": "a measured one from the Crystallography Open Database"}, "ground_state": {"method": "r²SCAN", "program": "our DFT code", "energy_above_hull_meV_per_atom": 0, "magnetic_order": "none"}, "notes_on_the_results": {"notes": ["Aligned by the mean electrostatic potential, HSE06's valence-band top lies 0.32 eV below r²SCAN's, and its conduction-band bottom 0.29 eV above r²SCAN's, whose gap is 1.79 eV with the supercell's settings. Unless it is said below, a deep level stays put while those edges move, so its depth changes by that edge's shift.", "The formation energies and levels are from single points in our DFT code with r²SCAN, at the same k-point, on the structures that VASP relaxed: the perfect cell's and the defect's at charges of 0, −1 and −2. The elements' energies are our DFT code's too, as the chemical potentials are. The structures, the spins, the orbitals that decide which states count and the trapped hole's binding are VASP's. So are r²SCAN's own gap and band edges above.", "The level (−1/−2) isn't settled: at a charge of −1, the search for a trapped hole found only one that has at most a quarter of its orbital on any one atom, and whose depth this method can't give. At a charge of 0 the hole has a wide orbital made of the band's own states, so that hole's energy is counted from the valence-band top, and moves with it from r²SCAN to HSE06.", "At a charge of −2, it has 3 Li at 2.08 Å and 3 Nb at 2.08 Å, where O had 3 Li at 2.11 Å and 3 Nb at 2.14 Å. At a charge of 0, it has 3 Nb at 2.06 Å and 3 Li at 2.16 Å, where O had 3 Li at 2.11 Å and 3 Nb at 2.14 Å.", "No run was made at a positive charge, since the search stops where PBEsol shows no level of the defect's own for more holes, so such a state isn't ruled out.", "These further numbers aren't settled. A state at a charge of −1 isn't counted, since a carrier might trap itself more deeply. If it is counted, then by r²SCAN's own states, at 0, −1 and −2, (−1/−2) lies 0.90 eV above the valence-band top. At a charge of −1 the search for a trapped hole found one that is bound by 0.89 eV, but only 12% of it lies on its leading atom. The distortion that traps the hole costs 0.25 eV, so that its light would peak at 1.26 eV.", "Whether a charge more positive than −1 is stable isn't known, since that turns on an energy that this method can't give.", "These numbers aren't settled, and are only for information. The charges that came out stable are 0 and −2. With the Fermi level at the valence-band top, the formation energy came out at 3.40 eV at a charge of 0 and 3.96 eV or less at −1. A bound isn't a run's energy, but that of the next charge with a weakly bound carrier added. Counted from the valence-band top, the runs put the level (0/−2) at 0.37 eV.", "O₂ is taken as no richer than at 1000 K and 1 bar, and all else is at 0 K. With the Fermi level less than 0.34 eV below the conduction-band bottom its energy is below zero, so it would form until it had pushed the Fermi level back."]}, "run_times": {"this_property": ["Our DFT code, r²SCAN single point, 5 runs: from 3 s (8 atoms, 192 k-points) to 2.4 min (96 atoms, 1 k-point, spin-polarised, charged cell) on 4 vCPUs (Intel Xeon), summing to 4.6 min.", "Our DFT code, HSE06 single point with band energies (8 atoms, 192 k-points, bands at 2 k-points): 14 s on 16 vCPUs (AMD EPYC).", "Our DFT code, r²SCAN single point with band energies (8 atoms, 300 k-points, bands at 4 k-points): 3 s on 4 vCPUs (Intel Xeon).", "Our DFT code, r²SCAN DFPT Γ-point phonons, permittivity and Born charges with their ground state (8 atoms, 243 k-points, 400-point k-mesh for the field's response in a reduced basis): 27 s on 16 vCPUs (AMD EPYC).", "pydefect, finite-size charge corrections, 22 runs: 2 to 3 s each on 4 vCPUs, summing to 57 s.", "Its runs, timed or not, include those on the perfect crystal, and any on an element, but not those behind its hull of competing phases."]}}